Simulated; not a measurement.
{"title": "Cl• breaking the Ge–Si dimer bond of (*Si)₂(*SiCl)GeCl, from the Ge side, on Si₀.₅Ge₀.₅(100)-(2×1), with one Cl on each dimer atom, at site 2", "sort": "a radical's attack on a dimer bond", "process": "chemical etching, by neutral molecules or atoms in a vacuum, with no ions, light or solvent", "equation": "(*Si)₂(*SiCl)GeCl + Cl(g) → Ge50–Cl81–Si53, with the radical bridging the two atoms whose bond has parted, but nearer Si53 (2.17 Å) than Ge50 (2.46 Å)", "notation": "A star marks an atom that is bound to the rest of the solid, a dot a dangling bond, and (g) one molecule or atom in the gas.", "surface": "Si₀.₅Ge₀.₅(100)-(2×1), with one Cl on each dimer atom.", "molecules": ["Cl, chlorine atom"], "series": [{"series": "A radical breaks one of a surface atom's bonds (the surface: Si₀.₅Ge₀.₅(100)-(2×1), with one Cl on each dimer atom; the site: 2; the bond: to *SiCl (a dimer bond); the atom's end groups: Cl; the atom's bonds to the solid: 3; the atom that the radical attacks: the reacting one)", "what_changes": "the etchant", "here": "Cl"}, {"series": "A radical breaks one of a surface atom's bonds (the etchant: Cl; the surface: Si₀.₅Ge₀.₅(100)-(2×1), with one Cl on each dimer atom; the site: 2; the atom's end groups: Cl; the atom's bonds to the solid: 3; the atom that the radical attacks: the reacting one; the kind of bond: one to the solid)", "what_changes": "the bond", "here": "to *SiCl (a dimer bond)"}, {"series": "A radical breaks one of a surface atom's bonds (the etchant: Cl; the atom's end groups: Cl; the atom's bonds to the solid: 3; the atom that the radical attacks: the reacting one; the kind of bond: one to the solid)", "what_changes": "the surface and its site, and where an atom has unlike bonds the one that breaks", "here": "Si₀.₅Ge₀.₅(100)-(2×1), with one Cl on each dimer atom; site 2; (*Si)₂(*SiCl)GeCl; bond to *SiCl (a dimer bond)"}, {"series": "A radical breaks one of a surface atom's bonds (the etchant: Cl; the surface: Si₀.₅Ge₀.₅(100)-(2×1), with one Cl on each dimer atom; the site: 2; the atom's end groups at first: Cl; the atom that the radical attacks: the reacting one; the kind of bond: one to the solid; the earlier steps' gas: Cl₂)", "what_changes": "the number of earlier steps on that atom, and where an atom has unlike bonds the one that breaks", "here": "0, (*Si)₂(*SiCl)GeCl, bond to *SiCl (a dimer bond)"}, {"series": "A radical breaks one of a surface atom's bonds (the etchant: X; the surface: Si₀.₅Ge₀.₅(100)-(2×1), with one X on each dimer atom; the site: atom 50, (*Si)₂(*SiX)GeX; the bond: to *SiX (a dimer bond); the atom's end groups: X; the atom's bonds to the solid: 3; the atom that the radical attacks: the reacting one)", "what_changes": "the halogen X", "here": "Cl"}], "method": {"slab": "The slab was cut from the bulk crystal, with 7 atomic layers and an H-capped back. The lowest 2 layers and their H are held. For this record DFT relaxed all but the 32 held atoms of the slab's 80 (Ge₂₈Si₂₈H₁₆Cl₈), in a periodic cell of 11.07 by 11.07 Å at 90° (1.22 nm²) that is 27.5 Å high.", "dft": "Plane-wave PAW DFT, with a cutoff of 510 eV (around which the plane waves fade out), a 2×2 mesh of k-points shifted from Γ by 0.5 and 0.5 of a step, Gaussian smearing of 0.01 eV and a dipole correction. Each gas is one molecule in a box, at the same cutoff. Structures were converged on r²SCAN+rVV10's own forces, to 0.03 eV/Å unless a doubt says otherwise, by our optimiser, in which a learned potential only chooses the next point. Each energy is then a single point with a search for lower electronic states, magnetic ones included. The values in HSE06-D3(BJ), rev-vdW-DF2 and RPBE are such single points on r²SCAN+rVV10's structures, and not those methods' own minima or saddles. RPBE has no dispersion term, so can put a state that dispersion binds, as it does a large adsorbed molecule, far too high.", "search": "Paths were searched with the potential PET-MAD (PET-MAD-S 1.6, learned from r²SCAN without spin), with D3(BJ) added. From 1 choice of reacting atoms it relaxed 97 poses with the bonds half made, tried to climb from 3 of them to saddles, and drove the bonds from 26 other starts, and found 1 path. One of the lowest paths was then tried in DFT. A path, or another reaction altogether, may exist. Beside those counts, a second search from 22 new starts, with another learned potential, offered DFT no further path. Paths that begin after some other reaction were refused. That was so for 28 of the first search's tries, so another reaction may come first. Products with no other broken bond were also sought from every side of the bond. DFT also relaxed an adsorbed form that an earlier search had met on this surface, for this step or another. That gave the adsorbed complex, in which the gas lies 5.9 Å from the nearest of the surface's reacting atoms. In a further try DFT led the etchant to the bond along 2 open lines, which PET-MAD had helped to choose. On a line, one of the etchant's atoms was held near points 0.2 Å apart while the rest relaxed roughly, and was then let go. Saddles were sought freely from the humps of any line that ended as asked. Of 2 starts, none gave the step's new bonds with no other change, and 2 took the etchant to another atom or bond.", "zero_point_terms": "They are harmonic, from the vibrations of 9 atoms at and around the reacting bonds, with all the others held.", "warnings": "The optimiser's points go through the program's interface for dynamics, which can warn of a trajectory's energy whenever the search jumps to an unrelated structure. A real change of electronic state at a given structure shows against its single point, and is then listed as a doubt."}, "known_errors": ["For five abstractions of H from silanes and germane by H or Br atoms in the gas, whose measured activation energies are 0.03 to 0.22 eV, r²SCAN+rVV10 and HSE06-D3(BJ) gave no barrier, and CCSD(T) on r²SCAN+rVV10's paths was 67% too low, so all missed our mark. The highest step of one atom's removal didn't predict the measured activation energies of eight whole etches of Si and SiO₂, and missed our mark. Three of those, all by halogens or their atoms, had a stage for which no path to a stable product was found, and the other five were off by 0.8 eV on average (about 80%).", "In a random 44 steps with a whole barrier, a harder search from another seed moved that by a mean 0.04 eV (3%), and lowered no highest saddle by over 0.05 eV, but in two it found only a barrier 0.3 or 0.5 eV (5 or 48%) higher. Of eight with a partial or stray path, it lowered one by 1.05 eV (75% of those barriers' mean). Of 11 with no barrier, it gave a saddle in one. ", "Energies are electronic ones, extrapolated to no smearing, with no zero-point, thermal or entropy terms and no spin–orbit coupling. They hold for this slab and coverage, and the slab's size wasn't varied for this case.", "So the lack of a path doesn't show that this step is hard."], "doubts": ["Semilocal DFT spreads an unpaired electron too widely, which usually lowers a radical's barriers, and can remove them.", "Spin–orbit coupling is left out. It lowers a free halogen atom more than a bound one, so energies from the gas are too low, slightly for Cl and most for I.", "The alloy is one random arrangement, with each layer half Ge and every dimer Si–Ge, whereas Ge gathers at a real face.", "Some of these results are doubtful; see the notes after them."], "reacting_bonds": {"mechanism_searched": "The radical binds to the reacting Ge atom, and the bond parts. An attack on the bond's other atom is another step.", "where_the_product's_search_began": "directly", "bonds_to_form": ["Ge50–Cl81"], "bonds_to_break": ["Ge50–Si53"]}, "outcome": "No path for this step was found, so the barrier is unknown. The search ended thus: “The etchant had already reacted where the path began.” The product is the lowest that a separate search with the potential found, relaxed by DFT.", "values": [{"quantity": "barrier", "definition": "No path was found.", "eV": null}, {"quantity": "adsorption energy", "definition": "The energy of the adsorbed complex less that of the reactants apart. It's negative where the gas binds, before it reacts. Only places near the reacting sites were searched.", "eV": {"r²SCAN+rVV10": -0.31, "HSE06-D3(BJ)": -0.23, "rev-vdW-DF2": -0.43, "RPBE": -0.13}, "agreement": "The slab's 3 methods with dispersion agree on the sign, and span 0.20 eV, or 65% of r²SCAN+rVV10's value. RPBE, without dispersion, has the same sign as r²SCAN+rVV10.", "zero_point_term_to_add_eV": {"r²SCAN+rVV10": 0.01}}, {"quantity": "reaction energy", "definition": "The energy of the surface after the step less that of the reactants apart. It's negative where the step releases energy.", "eV": {"r²SCAN+rVV10": -1.52, "HSE06-D3(BJ)": -1.4, "rev-vdW-DF2": -1.55, "RPBE": -0.63}, "agreement": "The slab's 3 methods with dispersion agree on the sign, and span 0.15 eV, or 10% of r²SCAN+rVV10's value. RPBE, without dispersion, has the same sign as r²SCAN+rVV10.", "zero_point_term_to_add_eV": {"r²SCAN+rVV10": 0.04}}], "states": {"about": "All of these are r²SCAN+rVV10's, unless a key names another method. An atom's number is its place in the cell, and a bonded neighbour is any atom within about 1.3 times the sum of the covalent radii, which at a saddle can be a mere contact. Energies count from the surface before the step, with any arriving gas far away. Bader's charges are left out where their basins were doubtful, and on a slab with covalent bonds between like atoms, where their signs can mislead. Löwdin's are on another scale, and are too positive by the electrons that their orbitals miss, as their mean shows. Atoms' moments are Hirshfeld's. A slab's gap and edges are those of the whole thin slab at its k-points, surface states and underside included, so they aren't the material's own. Those points omit Γ, so they can overstate even the slab's gap, and serve only to compare states. The dipole is the whole cell's, and is positive where its positive end is on top.", "in_order": [{"state": "the surface before the step", "is": "a minimum", "lengths_Å": {"Ge50–Si53": 2.46}, "bonded_neighbours_Å": {"Ge50": "Cl74 2.16, Si47 2.40, Si42 2.41, Si53 2.46", "Si53": "Cl77 2.04, Ge46 2.38, Ge45 2.39, Ge50 2.46"}, "loewdin_charges_e": {"Ge50": 0.25, "Si53": 0.45, "mean of all atoms": 0.04}, "gap_eV": {"r²SCAN+rVV10": 1.48, "HSE06-D3(BJ)": 1.89}, "band_edges_from_the_vacuum_eV": {"r²SCAN+rVV10": {"highest_filled": -6.31, "lowest_empty": -4.83}, "HSE06-D3(BJ)": {"highest_filled": -6.61, "lowest_empty": -4.71}}, "dipole_e_Å": -0.9}, {"state": "the arriving gas", "is": "an atom of Cl", "bonded_neighbours_Å": {"Cl81": "none"}, "loewdin_charges_e": {"Cl81": 0.01, "mean of all atoms": 0.01}, "moments_muB": {"molecule": 1.0, "Cl81": 1.0}}, {"state": "the adsorbed complex", "is": "a minimum off the path, the lowest that was found with the gas whole, which may lie at another site", "energy_eV": -0.31, "lengths_Å": {"Cl81–Cl78": 2.75, "Cl81–Cl75": 3.48}, "bonded_neighbours_Å": {"Cl75": "Si51 2.04", "Cl78": "Ge54 2.19", "Cl81": "none"}, "loewdin_charges_e": {"Cl75": -0.14, "Cl78": -0.12, "Cl81": -0.17, "mean of all atoms": 0.04}, "moments_muB": {"cell": 1.0, "Cl81": 0.75, "Cl78": 0.13}, "gap_eV": {"r²SCAN+rVV10": 0.26, "HSE06-D3(BJ)": 0.78}, "dipole_e_Å": -1.18}, {"state": "the surface after the step", "is": "a minimum", "energy_eV": -1.52, "lengths_Å": {"Ge50–Cl81": 2.46, "Ge50–Si53": 3.77}, "bonded_neighbours_Å": {"Ge50": "Cl74 2.13, Cl81 2.46, Si47 2.37, Si42 2.39", "Si53": "Cl77 2.03, Cl81 2.17, Ge46 2.34, Ge45 2.36", "Cl81": "Si53 2.17, Ge50 2.46"}, "loewdin_charges_e": {"Ge50": 0.45, "Si53": 0.66, "Cl81": -0.06, "mean of all atoms": 0.04}, "gap_eV": {"r²SCAN+rVV10": 0.0, "HSE06-D3(BJ)": 0.0}, "dipole_e_Å": -0.73, "other_bonds_since_the_reactants": "Si53–Cl81 formed"}]}, "structures": {"about": "Positions in Å of the reacting groups and the atoms that hold them, with the vacuum along +z. The minima and saddles are r²SCAN+rVV10's. The slab is periodic in its plane, so two bonded atoms may be printed a cell apart.", "the surface before the step": "Si42 6.97 6.85 13.85; Ge45 9.65 4.23 13.86; Ge46 12.36 6.96 13.92; Si47 9.77 9.63 13.90; Ge50 8.81 7.78 15.09; Si53 10.55 6.04 15.15; Cl74 8.26 8.31 17.12; Cl77 11.01 5.54 17.07", "the surface after the step": "Si42 6.87 6.78 13.77; Ge45 9.62 4.18 13.79; Ge46 12.41 7.01 13.85; Si47 9.86 9.74 13.82; Ge50 8.33 8.29 14.91; Si53 10.98 5.61 15.08; Cl74 7.49 9.13 16.68; Cl77 11.99 4.59 16.51; Cl81 9.70 6.82 16.34"}, "notes_on_the_results": {"doubts": ["In the surface after the step the total moment doesn't fit the number of electrons, since levels are partly filled over the k-points. That is no true spin state of one reacting site."]}, "run_times": ["search for the step's paths with the learned potential PET-MAD and D3(BJ), 2 runs (81 atoms): 427 to 2,612 s each on 16 vCPUs (AMD EPYC).", "starts for a second search with the learned potential PET-MAD and D3(BJ), 2 runs (81 atoms): 122 to 283 s each on 8 vCPUs (AMD EPYC).", "searches for saddles and their ends with a learned potential, and not DFT, 2 runs (81 atoms): 46 to 133 s each on one shared H100.", "r²SCAN+rVV10 relaxation, with the learned potential PET-MAD choosing the steps, 7 runs (80 to 81 atoms): 54 to 1,522 s each on 16 vCPUs (AMD EPYC, AMD EPYC 9755, Intel Xeon, Intel Xeon Platinum 8259CL).", "r²SCAN+rVV10 single point, with a search for lower electronic states, 9 runs (80 to 81 atoms): 100 to 1,583 s each on 16 vCPUs (AMD EPYC, Intel Xeon, Intel Xeon 6975P-C).", "r²SCAN+rVV10 relaxation of a molecule in the DFT code, with the learned potential PET-MAD choosing the steps (1 atoms): 75 s on 8 vCPUs (AMD EPYC).", "r²SCAN+rVV10 single point of a molecule in the DFT code, with a search for lower electronic states (1 atoms): 127 s on 8 vCPUs (AMD EPYC).", "r²SCAN+rVV10 search for saddles and their ends in the DFT code, with the learned potential PET-MAD choosing the steps, 2 runs (81 atoms): 1,587 to 3,309 s each on 16 vCPUs (AMD EPYC 9755, Intel Xeon).", "search for the lowest product with the learned potential PET-MAD and D3(BJ) (81 atoms): 232 s on 16 vCPUs (AMD EPYC).", "rev-vdW-DF2 single point of a molecule in the DFT code, with a search for lower electronic states (1 atoms): 102 s on 8 vCPUs (AMD EPYC).", "RPBE single point of a molecule in the DFT code, with a search for lower electronic states (1 atoms): 35 s on 8 vCPUs (AMD EPYC).", "HSE06-D3(BJ) single point of a molecule in the DFT code, with a search for lower electronic states (1 atoms): 33 s on 8 vCPUs (AMD EPYC).", "rev-vdW-DF2 single point, with a search for lower electronic states, 3 runs (80 to 81 atoms): 73 to 297 s each on 16 vCPUs (AMD EPYC, AMD EPYC 9755).", "RPBE single point, with a search for lower electronic states, 3 runs (80 to 81 atoms): 45 to 163 s each on 16 vCPUs (AMD EPYC, AMD EPYC 9755, Intel Xeon 6975P-C).", "HSE06-D3(BJ) single point, with a search for lower electronic states (80 atoms): 18 s on one H200.", "HSE06-D3(BJ) single point, with a search for lower electronic states (81 atoms): 667 s on 16 vCPUs (Intel Xeon 6975P-C).", "r²SCAN+rVV10 force constants by finite differences in the DFT code, 6 runs (80 to 81 atoms): 874 to 2,451 s each on 16 vCPUs (AMD EPYC, AMD EPYC 9755, Intel Xeon, Intel Xeon 6975P-C).", "r²SCAN+rVV10 force constants by finite differences in the DFT code (1 atoms): 80 s on 8 vCPUs (AMD EPYC).", "HSE06-D3(BJ) single point, with a search for lower electronic states (81 atoms): 24 s on one H100.", "single points on a second search's paths with the learned potential PET-MAD and D3(BJ) (81 atoms): 26 s on 4 vCPUs (AMD EPYC).", "rev-vdW-DF2 single points on 2 structures in the DFT code, with a search for lower electronic states (81 atoms): 422 s on 16 vCPUs (AMD EPYC 9755).", "RPBE single points on 2 structures in the DFT code, with a search for lower electronic states (81 atoms): 445 s on 16 vCPUs (AMD EPYC 9755).", "HSE06-D3(BJ) single points on 2 structures in the DFT code, with a search for lower electronic states (81 atoms): 52 s on one H100.", "single points of a molecule or a capped cluster in HSE06-D3(BJ), ωB97M-V, r²SCAN+rVV10, in a triple-zeta basis, in the DFT code, 3 runs (1 to 26 atoms): 4 to 830 s each on 8 vCPUs (AMD EPYC, Intel Xeon).", "search for open lines to the bond with the learned potential PET-MAD and D3(BJ) (81 atoms): 328 s on 16 vCPUs (Intel Xeon).", "r²SCAN+rVV10 search for a direct attack in the DFT code, with the learned potential PET-MAD choosing the steps, 2 runs (81 atoms): 3,435 to 3,941 s each on 16 vCPUs (Intel Xeon).", "search for an intact product with the learned potential PET-MAD and D3(BJ) (81 atoms): 254 s on 16 vCPUs (AMD EPYC)."]}